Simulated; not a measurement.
{"property": "binding energies and charge levels of a defect pair", "host": "α-quartz SiO₂", "formula": "SiO2", "space_group": "P3_221", "defect": "B on a site of Si next to an interstitial Cu", "symbol": "B_Si–Cu_i", "method": "The defects' values and the gaps are calculated by DFT, and not measured. The main ones are the hybrid HSE06's, with PBE0's and r²SCAN's beside them where those were obtained. The program is the DFT code, a plane-wave PAW code, at 420 eV, with one mean-value k-point in each supercell. In every functional the cell is held at r²SCAN's lattice, and the host's sites and the distances between them are r²SCAN's. At each charge r²SCAN relaxed many starts in the small cell (sites, bonds made or broken, spins and random moves), and the best of those in the main cell. HSE06 then relaxed the best few at the charges that might be stable, with further starts where a carrier might settle on one atom. PBE0, whose gap is wider, relaxed HSE06's lowest states again. Charged cells have Kumagai and Oba's correction (Phys. Rev. B 89, 195205), by our own code, with the static permittivity. Band edges are the perfect crystal's in the same functional, a hybrid's from a coarse mesh plus r²SCAN's change to a fine one, and they aren't shifted to the measured gap. As a check of the size, r²SCAN's lowest structures were relaxed again in the large cell. There is no spin–orbit coupling, dispersion term or vibrational energy. Each run's spin is collinear and fixed. Open shells with no net spin were tried only on dangling bonds in a covalent crystal, or where some moments had turned over by themselves. Holes on separate anions were mostly tried only with parallel spins, so their net spin is undecided.", "known_error": "Against 60 measured levels of pairs, most of them in Si and none a deep one in an oxide, this method's HSE06 missed by 0.09 eV on average and by at most 0.42, so close levels or spins may be in the wrong order, and 14 of the 60 came out metastable or at or beyond a band's edge. Against 18 measured binding energies HSE06 missed by 0.21 eV on average and by at most 0.74, nearly always binding too strongly. Other functionals' values weren't checked against measurements. Levels in wide-gap oxides and nitrides are probably less sure, since they move with the share of exact exchange. The large cell moved about 95% of r²SCAN's levels and bindings by 0.09 eV or less, though it tends to move a layered host's further. Searching 61 defects again, with three times the random moves, found a lower state in HSE06 for 5 of them, by 0.2 to 0.5 eV, and at 7 of 183 stable charges.", "definitions": "The two parts are nearest neighbours of their kinds of site, and an interstitial lies beside its partner or on an atom beside it. A binding energy is the separate parts' energy less the pair's, so it's positive where they attract. At a fixed charge the parts share it in the cheapest way that their counted states allow, which may leave a hole (h⁺) or an electron (e⁻) to the crystal. At a given Fermi level each has its own stable charge, and electrons come and go at that level. A neutral defect is the lowest of its neutral state and its charged ones with their carriers given to the crystal, at the band's edge or self-trapped. Each charge has the lowest sites, shape and spin that were found for it, so a level may join states on unlike sites. Levels are thermodynamic. Stable charges, structures and unlabelled values are HSE06's. A level at or just beyond an edge is of a localised state, and may lie inside the real gap, above all where HSE06's is too narrow. Another functional's values are for the same charges, from its own valence band, and may lie outside its own gap. They're left out where no such state was obtained in it, or its lowest isn't counted. A state isn't counted if a carrier has over 30% of its weight spread on the far half of the atoms, so shallow, hydrogen-like levels are missing, and such a donor or acceptor shows as charged across the gap. Nor is one in which the host breaks down at an extreme charge, by joining its anions with more holes than the parts bring or by further atoms leaving their sites, though most that have a milder charge's shape do count, as do most pairs with v_O at +2. Such states weren't searched in full. A state's energy is its cell's less the perfect cell's, with its electrons exchanged at the valence band's top and no reservoir for its atoms. Its nearest atoms are in Å from its middle. An atom's moment is the spin in its share of the cell, which can be a neighbour's dangling bond's. A small v is a vacancy.", "notes_with_values_in_HSE06_unless_they_name_another_method": ["Some of these results are doubtful; see the notes after them."], "band_gap_eV": {"HSE06": 7.78, "PBE0": 8.55, "r2SCAN": 6.6}, "binding_energies": {"at_fixed_charge": [{"reaction": "B_Si(0) + Cu_i(+1) → B_Si–Cu_i(+1)", "binding_eV": {"HSE06": 2.36, "PBE0": 2.35, "r2SCAN": 2.23, "r2SCAN_in_the_large_cell": 2.24}}, {"reaction": "B_Si(-1) + Cu_i(+1) → B_Si–Cu_i(0)", "binding_eV": {"HSE06": 1.56, "PBE0": 1.56, "r2SCAN": 1.52, "r2SCAN_in_the_large_cell": 1.52}}, {"reaction": "B_Si(-1) + Cu_i(-1) → B_Si–Cu_i(-2)", "binding_eV": {"HSE06": 0.03, "PBE0": 0.03, "r2SCAN": 0.04, "r2SCAN_in_the_large_cell": 0.04}}], "by_fermi_level_in_HSE06": [{"fermi_level": "the valence band's top", "reaction": "B_Si(+1) + Cu_i(+2) + 2 e⁻ → B_Si–Cu_i(+1)", "doubt": "Undecided, since in HSE06 it would move by -0.7 eV with the rearranged states that aren't counted.", "binding_eV": {"HSE06": 0.72}}, {"fermi_level": "mid-gap", "reaction": "B_Si(-1) + Cu_i(+1) → B_Si–Cu_i(0)", "binding_eV": {"HSE06": 1.56}}, {"fermi_level": "the conduction band's bottom", "reaction": "B_Si(-1) + Cu_i(-1) → B_Si–Cu_i(-2)", "binding_eV": {"HSE06": 0.03}}], "between_neutral_defects_in_HSE06": {"binding_eV": {"HSE06": 6.13}, "with_their_carriers_in_the_crystal": []}}, "stable_charges_in_HSE06": [1, 0, -2], "charge_transition_levels": [{"transition": "(+1/0)", "above_valence_band_eV": {"HSE06": 2.69, "PBE0": 3.08, "r2SCAN": 1.88, "r2SCAN_in_the_large_cell": 1.9}, "below_conduction_band_in_HSE06_eV": 5.09}, {"transition": "(0/-2)", "above_valence_band_eV": {"HSE06": 6.62, "PBE0": 7.01, "r2SCAN": 5.7, "r2SCAN_in_the_large_cell": 5.71}, "below_conduction_band_in_HSE06_eV": 1.17}], "levels_of_metastable_charges_between": [{"transition": "(0/-1)", "above_valence_band_eV": {"HSE06": 7.15, "r2SCAN": 6.09}, "below_conduction_band_in_HSE06_eV": 0.64}, {"transition": "(-1/-2)", "above_valence_band_eV": {"HSE06": 6.09, "r2SCAN": 5.3}, "below_conduction_band_in_HSE06_eV": 1.69}], "parts_alone": {"B_Si": {"stable_charges_in_HSE06": [1, 0, -1], "charge_transition_levels": [{"transition": "(+1/0)", "above_valence_band_eV": {"HSE06": 0.26, "PBE0": 0.63, "r2SCAN": -0.12, "r2SCAN_in_the_large_cell": -0.11}, "below_conduction_band_in_HSE06_eV": 7.52}, {"transition": "(0/-1)", "above_valence_band_eV": {"HSE06": 1.89, "PBE0": 2.29, "r2SCAN": 1.17, "r2SCAN_in_the_large_cell": 1.18}, "below_conduction_band_in_HSE06_eV": 5.89}]}, "Cu_i": {"stable_charges_in_HSE06": [2, 1, -1], "charge_transition_levels": [{"transition": "(+2/+1)", "above_valence_band_eV": {"HSE06": 1.38, "PBE0": 1.76, "r2SCAN": 0.52, "r2SCAN_in_the_large_cell": 0.55}, "below_conduction_band_in_HSE06_eV": 6.41}, {"transition": "(+1/-1)", "above_valence_band_eV": {"HSE06": 5.85, "PBE0": 6.25, "r2SCAN": 4.95, "r2SCAN_in_the_large_cell": 4.97}, "below_conduction_band_in_HSE06_eV": 1.93}], "levels_of_metastable_charges_between": [{"transition": "(+1/0)", "above_valence_band_eV": {"HSE06": 6.47, "r2SCAN": 5.47}, "below_conduction_band_in_HSE06_eV": 1.32}, {"transition": "(0/-1)", "above_valence_band_eV": {"HSE06": 5.24, "r2SCAN": 4.44}, "below_conduction_band_in_HSE06_eV": 2.54}]}}, "states": [{"method": "HSE06", "charge": 2, "stable_for_fermi_levels_eV": null, "net_spin_μB": 2, "structure": "One Cu lies between the sites, with 5 O at 1.90 to 2.40 Å. One B lies 0.69 Å from a 4-fold site of Si, with 3 O at 1.33 to 1.45 Å. Those two atoms are 2.87 Å apart. Its largest moments, in μB, are 0.91 on O and 0.79 on Cu.", "energy_eV": {"HSE06": -6143.076}, "of_which_Kumagai_Oba_correction_eV": 1.617}, {"method": "HSE06", "charge": 1, "stable_for_fermi_levels_eV": [0.0, 2.69], "net_spin_μB": 1, "structure": "One B lies on a 4-fold site of Si, with 4 O at 1.39 to 1.60 Å and 1 Cu at 2.53 Å. One Cu lies between the sites, with 3 O at 1.84 to 2.00 Å and 1 B at 2.53 Å. Those two atoms are 2.53 Å apart. Its largest moments, in μB, are 0.76 on Cu.", "energy_eV": {"HSE06": -6143.349}, "of_which_Kumagai_Oba_correction_eV": 0.466, "nearest_atoms": ["B 1.20 0.01 -0.39", "Cu -1.20 -0.01 0.39", "O 1.92 0.53 -1.46", "O 1.92 -0.56 0.67", "O 0.06 -0.92 -0.86", "O 0.25 1.12 0.24", "O -2.95 -0.77 0.68"], "next_state_found": {"method": "HSE06", "higher_by_eV": {"HSE06": 0.04}, "net_spin_μB": 1, "structure": "One Cu lies between the sites, with 3 O at 1.84 to 1.96 Å and 1 B at 2.55 Å. One B lies on a 4-fold site of Si, with 4 O at 1.38 to 1.60 Å and 1 Cu at 2.55 Å. Those two atoms are 2.55 Å apart. Its largest moments, in μB, are 0.74 on Cu."}}, {"method": "HSE06", "charge": 0, "stable_for_fermi_levels_eV": [2.69, 6.62], "net_spin_μB": 0, "structure": "One B lies on a 4-fold site of Si, with 4 O at 1.42 to 1.53 Å and 1 Cu at 2.59 Å. One Cu lies between the sites, with 4 O at 2.00 to 2.37 Å and 1 B at 2.59 Å. Those two atoms are 2.59 Å apart.", "energy_eV": {"HSE06": -6140.658}, "of_which_Kumagai_Oba_correction_eV": 0, "nearest_atoms": ["B 1.29 0.05 -0.13", "Cu -1.29 -0.05 0.13", "O 2.08 0.59 -1.18", "O 2.04 -0.51 0.95", "O 0.32 -0.97 -0.71", "O 0.33 1.09 0.45", "O -3.03 -0.66 0.96"], "next_state_found": {"method": "HSE06", "higher_by_eV": {"HSE06": 0.14}, "net_spin_μB": 0, "structure": "One B lies on a 4-fold site of Si, with 4 O at 1.41 to 1.55 Å and 1 Cu at 2.57 Å. One Cu lies between the sites, with 4 O at 1.93 to 2.50 Å and 1 B at 2.57 Å. Those two atoms are 2.57 Å apart."}}, {"method": "HSE06", "charge": -1, "stable_for_fermi_levels_eV": null, "net_spin_μB": 1, "structure": "One B lies on a 4-fold site of Si, with 4 O at 1.43 to 1.51 Å. One Cu lies between the sites, with 4 O at 2.07 to 2.57 Å, 1 Si at 2.34 Å and 1 B at 2.66 Å. Those two atoms are 2.66 Å apart. Its largest moments, in μB, are 0.32 on Cu and 0.23 on Si.", "energy_eV": {"HSE06": -6133.511}, "of_which_Kumagai_Oba_correction_eV": 0.243}, {"method": "HSE06", "charge": -2, "stable_for_fermi_levels_eV": [6.62, 7.78], "net_spin_μB": 0, "structure": "One O lies between the sites, with 1 B at 1.44 Å, 2 Si at 1.85 to 1.93 Å and 2 O at 2.23 to 2.40 Å. One Cu lies 0.83 Å from a 2-fold site of O, with 2 O at 2.05 to 2.42 Å, 1 Si at 2.20 Å and 1 B at 2.54 Å. One B lies between the sites, with 4 O at 1.44 to 1.53 Å and 1 Cu at 2.54 Å. A 4-fold site of Si is empty, 2.94 Å from the O, 1.09 Å from the Cu and 1.51 Å from the B.", "energy_eV": {"HSE06": -6127.423}, "of_which_Kumagai_Oba_correction_eV": 1.095, "nearest_atoms": ["O 1.37 -1.08 -1.12", "Cu -1.44 0.90 0.80", "B 0.55 -0.30 -0.23", "O 0.51 1.10 -0.61", "O 0.88 -0.36 1.18", "O -0.92 -0.73 -0.33", "Si 1.02 -1.58 -2.88", "Si 3.20 -1.65 -1.27", "Si -1.53 2.55 2.24", "O 2.69 -1.65 -2.83", "O -0.30 -2.41 -2.29"], "next_state_found": {"method": "HSE06", "higher_by_eV": {"HSE06": 0.44}, "net_spin_μB": 0, "structure": "One B lies on a 4-fold site of Si, with 4 O at 1.43 to 1.50 Å. One Cu lies between the sites, with 2 O at 2.10 to 2.11 Å, 1 Si at 2.20 Å and 1 B at 2.68 Å. Those two atoms are 2.68 Å apart."}}], "search": {"charges_tried": [-4, -3, -2, -1, 0, 1, 2, 3], "r2SCAN_relaxations_in_the_small_cell": 430, "r2SCAN_relaxations_in_the_main_cell": 55, "HSE06_relaxations": 26}, "host_crystal": {"lattice": "relaxed in r²SCAN", "primitive_cell_Å": ["4.9208 0.0000 0.0000", "-2.4604 4.2615 0.0000", "0.0000 0.0000 5.4165"], "atoms_Å": ["Si 2.3079 0.0000 3.6110", "Si -1.1539 1.9987 1.8055", "Si 1.3064 2.2628 0.0000", "O -1.0889 3.1153 2.9720", "O 0.3069 1.7608 1.1665", "O 0.7820 3.6469 4.7775", "O 3.2424 0.6146 2.4444", "O 1.3715 1.1462 4.2499", "O 2.7673 2.5007 0.6389"], "static_permittivity_in_r2SCAN_xx_yy_zz": [4.4, 4.4, 4.6], "supercells": {"small": {"atoms": 72, "nearest_image_Å": 10.1}, "main": {"atoms": 144, "nearest_image_Å": 13, "matrix": [[-2, 1, 0], [-2, -3, 0], [2, 1, 2]], "k_point": [0.23, -0.23, -0.25]}, "large": {"atoms": 288, "nearest_image_Å": 16.9}}}, "notes_on_the_results": {"notes_with_values_in_HSE06_unless_they_name_another_method": ["B_Si–Cu_i(-2) has more of the host's atoms off their sites than at 0, so its further carriers may be held by the rearranged host as much as by the defect.", "B_Si(+2) has a state in which atoms of the host have joined or left their sites to take the further holes, which isn't counted. It would lie under the less positive charges for a Fermi level below 0.50 eV.", "Cu_i(-1) has more of the host's atoms off their sites than at +1, so its further carriers may be held by the rearranged host as much as by the defect."]}, "run_times": ["search of many r²SCAN relaxations, four at a time, in the small cell, 11 runs (72 to 73 atoms): 672 to 2,007 s each on 16 vCPUs (AMD EPYC).", "r²SCAN relaxation, in the main cell, 56 runs: 29 to 289 s each on 8 vCPUs (AMD EPYC, Intel Xeon).", "HSE06 band edges, in the primitive cell (9 atoms): 14 s on 32 vCPUs (AMD EPYC).", "r²SCAN band edges, in the primitive cell, 2 runs (9 atoms): 5 to 16 s each on 32 vCPUs (AMD EPYC).", "HSE06 relaxation, in the main cell, 27 runs: 5 to 20 s each on one H100.", "r²SCAN relaxation, in the large cell: 27 s on 32 vCPUs (AMD EPYC).", "r²SCAN relaxation, in the large cell, 3 runs: 6 to 9 s each on one H100.", "PBE0 relaxation, in the main cell, 4 runs: 5 to 8 s each on one H100.", "PBE0 band edges, in the primitive cell (9 atoms): 12 s on 32 vCPUs (AMD EPYC)."]}